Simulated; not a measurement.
{"fragment": "Cl", "formula": "Cl", "covered_by": "Si*, 20 in the cell, or 12.6 a nm²", "face": "MnP-type RhSi(011)", "about": "Part of a network of reactions for the thermal atomic layer deposition of RhSi on itself. The slab was cut from the crystal at rev-vdW-DF2's lattice (a = 5.570, b = 3.107, c = 6.393 Å), and is 7.0 Å thick, with its lowest 50% of atoms held and Si outermost. In rev-vdW-DF2 it had the lowest surface energy of 38 endings of 9 low-index faces that aren't polar, each in its smallest cell, at chemical potentials midway between those of the film's equilibria with its two neighbouring solids. In rev-vdW-DF2's tests of this slab with Cl, CO and an adatom, a finer k-mesh than the energies' moved an energy of adsorption by up to 0.02 eV (1.2%), and more held layers by 0.05 eV (3.8%), where the percentages are of those energies' mean size. The film is taken to be this form of the crystal, though it may grow in another, or be amorphous.", "method": "Plane-wave PAW DFT in our DFT code. rev-vdW-DF2 made the structures and vibrations, from starts that learned potentials proposed, and r²SCAN+rVV10, optB88-vdW and RPBE are single points on those structures. optB88-vdW is close kin to rev-vdW-DF2, so their agreement shows little. RPBE has no dispersion, so it binds large fragments too weakly, to the slab and to each other. A star marks what is adsorbed. Energies are electronic, with no zero-point energy unless they say so. PET-MAD ran with D3 dispersion. The slab is Rh48Si48, with its lowest 48 atoms held, in a cell of 1.58 nm² by 25 Å, with a dipole correction. Its k-mesh is 2×2 shifted for structures and 2×2 shifted for energies, which are extrapolated from a Gaussian smearing of 0.2 eV. Each energy had a search for lower electronic states. rev-vdW-DF2's also tested for a magnet, and the other methods have spin only where it found one. In a bond or a structure the slab's atoms are marked (s) and the layer's (l), and z is from the slab's highest atom under the layer alone. Atoms count as bonded within 1.22 times the sum of their covalent radii plus 0.1 Å, and hollows of different stacking aren't told apart. Wavenumbers are with the slab held still, so by the reduced mass the stretch of a bond to one of its atoms is too low, by up to about half where that atom is much the lighter. The layer is held still too, so the stretch of a heavy atom's bond to one of its light atoms can be several times too low. The layer serves as the surface. Its atoms stay near their places in the lowest arrangement found in which all touch the slab, and none of the slab's moves by over about 1.8 Å. Each energy is taken against that layer alone. Whatever the equation names is added to the whole layer. Whether such a layer would form, or last at a process's temperature, isn't tested here.", "the_layer_alone_in_rev-vdW-DF2": {"copies_by_their_bonds": {"Si to 2 Rh and 1 Si": 8, "Si to 1 Rh and 1 Si": 7, "Si to 1 Si": 3, "Si to 2 Rh": 1, "Si to 1 Rh and 2 Si": 1}, "contacts_of_bonding_length_between_copies": {"Si–Si": 27}}, "known_errors": ["Against 9 binding energies of H, O and small molecules on Ru, Rh and Ir, derived from measurements, the mean absolute error was 0.33 eV (29% of the mean size) in rev-vdW-DF2, 0.49 (43%) in r²SCAN+rVV10, 0.33 (29%) in optB88-vdW and 0.29 (25%) in RPBE. In rev-vdW-DF2, all of them were too strong. RPBE's error is mostly that of NH₃ and two alkanes, which it binds too weakly or not at all. In rev-vdW-DF2, 7 differences between them of over 0.2 eV (0.61 on average) were 25% off, and 100% had the right sign. So rev-vdW-DF2 missed our pass mark (0.2 eV and 25%, with differences under 50% off and 85% right in sign). Trends between faces are barely tested. No measured case had a halogen, a precursor or a large ligand, or was on Mo or a compound.", "That check is of clean faces. Among spectators only two values were checked, water's binding among O on Ru and CO's barrier to burning among O on Rh (with 0.44 of a layer, against the measured 0.5), and the mean absolute error was 0.18 eV (20% of the mean size) in rev-vdW-DF2, 0.33 (37%) in r²SCAN+rVV10, 0.18 (21%) in optB88-vdW and 0.27 (30%) in RPBE. These are too few for a pass.", "A lower arrangement may exist. A fragment that is no step's reactant has seldom had such a start.", "Of 161 random states and tops on covered faces, a search twice as long from another seed found one lower by over 0.1 eV for 29 (18%), by 1.12 eV at most, and only a higher one for 25. It found one for 1 of the 2 that had none.", "In 14 random cases with no spin in the narrower cells, VASP's r²SCAN+rVV10 gave the saddles' heights over their two ends within 0.008 eV of this program's on average (1.0% of their mean size), and 0.04 eV at worst."], "search": "The learned potential PET-MAD relaxed 32 starts. Another learned potential relaxed the lowest again, with more starts. DFT relaxed 3 of the proposed structures.", "reaction": "Cl(g) → Cl*", "its_energy_eV": {"covered": {"rev-vdW-DF2": -3.54, "r²SCAN+rVV10": -3.56, "optB88-vdW": -3.61, "RPBE": -3.21, "range": "0.40 eV, 11% of their mean size (0.07 eV without RPBE)", "signs": "agree"}, "clean": {"rev-vdW-DF2": -3.63, "r²SCAN+rVV10": -3.73, "optB88-vdW": -3.63, "RPBE": -3.3}}, "rise_from_the_clean_face_eV": {"rev-vdW-DF2": 0.09, "r²SCAN+rVV10": 0.17, "optB88-vdW": 0.03, "RPBE": 0.09, "range": "0.14 eV, of values near zero (0.14 eV without RPBE)", "signs": "too near zero to tell"}, "in_rev-vdW-DF2": {"bonded": "Cl to 1 Si", "bonded_on_the_clean_face": "Cl to 1 Si", "bonds_to_the_slab_Å": {"Cl1–Si(l)": [2.1]}, "bader_charge_e": -0.75, "work_function_eV": {"the_layer_alone": 4.66, "with_it": 4.83}, "structure_Å": "Cl1 0.00 0.00 4.05; Si(l) 0.16 0.96 2.19"}, "notes_on_the_results": {"doubts": ["Cl* moves an atom of the slab or the layer by 0.78 Å, so it doesn't simply lie on the face as that was cut."]}, "run_times": ["a search for a fragment's layers with the learned potential PET-MAD (132 atoms): 6,828 s on 16 vCPUs (AMD EPYC).", "anneals by molecular dynamics, and relaxations with a learned potential, and not DFT (116 atoms): 104 s on one shared H100.", "relaxations with a learned potential, and not DFT, 2 runs (116 to 117 atoms): 1 to 6 s each on one shared H100.", "rev-vdW-DF2 relaxation of a slab in our DFT code, 8 runs (116 to 117 atoms): 104 to 348 s each on 16 vCPUs (AMD EPYC, Intel Xeon).", "rev-vdW-DF2 single point on a slab in our DFT code, with a search for lower electronic states, 4 runs (116 to 117 atoms): 42 to 351 s each on 16 vCPUs (AMD EPYC, Intel Xeon).", "a search for a fragment's poses with the learned potential PET-MAD (117 atoms): 88 s on 16 vCPUs (AMD EPYC).", "r²SCAN+rVV10 single point on a slab in our DFT code, with a search for lower electronic states, 2 runs (116 to 117 atoms): 196 to 243 s each on 16 vCPUs (AMD EPYC).", "optB88-vdW single point on a slab in our DFT code, with a search for lower electronic states, 2 runs (116 to 117 atoms): 49 to 101 s each on 16 vCPUs (AMD EPYC, Intel Xeon).", "RPBE single point on a slab in our DFT code, with a search for lower electronic states, 2 runs (116 to 117 atoms): 36 to 68 s each on 16 vCPUs (AMD EPYC, Intel Xeon).", "rev-vdW-DF2 force constants of an adsorbate by finite differences in our DFT code (117 atoms): 111 s on 16 vCPUs (AMD EPYC)."]}